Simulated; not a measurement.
{"formula": "Pb2Te3", "space_group": "C2/c", "property": "Seebeck coefficient against doping and temperature", "of": {"carriers": "holes"}, "method": {"name": "Boltzmann equation at a constant relaxation time, on HSE06's bands with spin–orbit coupling, as our own script fitted them to its levels and r²SCAN's", "program": "The DFT code and BoltzTraP2 26.3.1", "known_error": "In our tests on 16 doped crystals with gaps under 1 eV in r²SCAN, it missed 66 measured coefficients by 20 μV/K in the median, and nine in ten by under 70. Our checks add no k-points between the lines that a note describes, so a value can occasionally be off by several times what they show, above all where many bands cross near an edge, as in a supercell."}, "notes": ["The undoped values hang on the gap, and the coefficient above all on the assumption that electrons and holes have the same relaxation time. At 300 K they hold only for a perfect crystal, since a real one's defects can outnumber so few carriers.", "Each mass is that of one parabolic band with as many holes and the same conductivity or Seebeck coefficient. Those are of the holes alone, and count the undoped crystal's own among them.", "The values without an axis are for grains of all orientations side by side. In so low a symmetry the axes are the conductivity's principal ones, which are found anew at each doping and temperature.", "While one sign of carrier conducts, the coefficient depends on how the relaxation time changes with energy, and not on its length. The second set of values has scattering in proportion to the density of states, which in doped crystals missed measurements by more, nearly always falling short, and sometimes had the wrong sign.", "The highest power factor is sought among the dopings of 10¹⁷ to 10²¹ per cm³ that give the coefficient the carriers' own sign, and leave the Fermi level within 0.5 eV of the gap.", "Doping only moves the Fermi level in the static crystal's bands, which is crude at 10²¹ per cm³. Phonon drag and polarons are left out, and whether the crystal can be so doped or so heated isn't calculated.", "The remaining notes are on the crystal's structure and ground state.", "The ground state's two gaps alone don't show whether spin–orbit coupling has inverted the bands.", "Without spin–orbit coupling, the gap in r²SCAN+rVV10 of a compound of Pb, Bi or Po can be far wider than the real one, as it is in PbTe and Bi₂Te₃.", "With spin–orbit coupling a gap in r²SCAN+rVV10 is usually too narrow, unless the bands are inverted, so it needn't be nearer the real one than the gap without."], "caution": "Some of these results are doubtful; see the notes after them.", "values": {"net_doping_per_cm3": [1e+18, 1e+19, 1e+20, 1e+21], "seebeck_coefficient_microvolt_per_K": {"300 K": [487, 300, 141, 38], "600 K": [171, 394, 223, 73], "900 K": [3, 163, 263, 99]}, "seebeck_coefficient_with_scattering_by_density_of_states_microvolt_per_K": {"300 K": [353, 172, 70, 15], "600 K": [33, 284, 139, 33], "900 K": [-87, 38, 180, 52]}, "seebeck_coefficient_by_axis_microvolt_per_K": {"best conducting": {"300 K": [477, 290, 130, 29], "600 K": [330, 384, 204, 58], "900 K": [129, 260, 247, 82]}, "second": {"300 K": [509, 322, 157, 45], "600 K": [18, 404, 242, 82], "900 K": [-91, 79, 275, 108]}, "third": {"300 K": [518, 332, 180, 48], "600 K": [-19, 425, 271, 94], "900 K": [-84, 59, 298, 126]}}, "conductivity_over_relaxation_time_1e18_per_ohm_m_s": {"300 K": [0.088, 0.86, 7.9, 53], "600 K": [0.18, 0.73, 6.8, 50], "900 K": [1.2, 1.3, 6.0, 46]}, "conductivity_over_relaxation_time_by_axis_1e18_per_ohm_m_s": {"best conducting": {"300 K": [0.19, 1.8, 16, 78], "600 K": [0.27, 1.4, 12, 73], "900 K": [1.5, 1.9, 10, 65]}, "second": {"300 K": [0.055, 0.55, 5.7, 51], "600 K": [0.17, 0.56, 5.4, 48], "900 K": [1.3, 1.3, 5.1, 44]}, "third": {"300 K": [0.021, 0.21, 2.3, 31], "600 K": [0.09, 0.26, 2.6, 29], "900 K": [0.77, 0.75, 2.8, 28]}}, "undoped_seebeck_coefficient_microvolt_per_K": {"300 K": -150, "600 K": -53, "900 K": -17}, "undoped_seebeck_coefficient_with_scattering_by_density_of_states_microvolt_per_K": {"300 K": -119, "600 K": -149, "900 K": -100}, "undoped_seebeck_coefficient_by_axis_microvolt_per_K": {"best conducting": {"300 K": 190, "600 K": 131, "900 K": 107}, "second": {"300 K": -465, "600 K": -202, "900 K": -109}, "third": {"300 K": -452, "600 K": -183, "900 K": -96}}, "undoped_conductivity_over_relaxation_time_1e18_per_ohm_m_s": {"300 K": 0.00095, "600 K": 0.17, "900 K": 1.2}, "undoped_conductivity_over_relaxation_time_by_axis_1e18_per_ohm_m_s": {"best conducting": {"300 K": 0.0014, "600 K": 0.22, "900 K": 1.5}, "second": {"300 K": 0.001, "600 K": 0.19, "900 K": 1.3}, "third": {"300 K": 0.00046, "600 K": 0.1, "900 K": 0.78}}, "undoped_carriers_of_each_sign_per_cm3": {"300 K": 4400000000000000.0, "600 K": 1e+18, "900 K": 9e+18}, "fermi_level_below_the_valence_band_top_eV": {"300 K": [-0.06, 0.0, 0.08, 0.27], "600 K": [-0.19, -0.09, 0.04, 0.26], "900 K": [-0.21, -0.17, -0.02, 0.23]}, "conductivity_mass_in_electron_masses": {"300 K": [0.32, 0.33, 0.36, 0.53], "600 K": [0.39, 0.39, 0.41, 0.56], "900 K": [0.46, 0.46, 0.48, 0.62]}, "seebeck_mass_in_electron_masses": {"300 K": [0.95, 1.0, 1.2, 1.3], "600 K": [1.2, 1.2, 1.3, 1.3], "900 K": [null, 1.2, 1.3, 1.2]}, "highest_power_factor_over_relaxation_time_1e10_W_per_m_K2_s": {"300 K": 16, "600 K": 39, "900 K": 57}, "doping_at_that_power_factor_per_cm3": {"300 K": 1e+20, "600 K": 3e+20, "900 K": 4e+20}, "seebeck_coefficient_at_that_power_factor_microvolt_per_K": {"300 K": 134, "600 K": 151, "900 K": 164}, "gap_of_these_bands_eV": 0.42}, "structure": {"cell": {"a": 10.851, "b": 6.929, "c": 9.531, "beta": 108.24}, "sites": [["Pb", "8f", 0.1175, 0.1962, 0.1204], ["Te", "4e", 0, 0.8515, 0.25], ["Te", "8f", 0.166, 0.4003, 0.4332]], "relaxed_in": "r²SCAN+rVV10", "starting_structure": "a calculated one from the Alexandria database"}, "ground_state": {"method": "r²SCAN+rVV10", "program": "dft", "energy_above_hull_meV_per_atom": 78, "magnetic_order": "none"}, "notes_on_the_results": {"notes": ["The bands are r²SCAN's, corrected by a fit to HSE06's own levels at 36 k-points. Near the edges the fit misses a point that is left out of it by about 5 meV, on average.", "The bands have a gap of 0.42 eV, against a gap of 0.28 eV in r²SCAN with spin–orbit coupling. HSE06 was made self-consistent on a thin k-mesh, which can widen a narrow gap by about 0.05 eV.", "Within 0.3 eV of their top, the valence bands have maxima at the zone-boundary point k = (1, 0, 0) (one valley) and at the zone-boundary point k = (1, 0, 0) (one valley, 0.22 eV lower). Here k is in the reciprocal axes of the conventional cell. Valleys with a barrier of under 15 meV between them count as one. Where two bands cross, the interpolation can make the crossing look like a valley.", "The sums count the calculated bands' states within 1.2 eV of the band edges, with BoltzTraP2's limit on the Fermi function's argument (fd._FD_XMAX) set to 60. For the second set, our script finds the mean squared velocity at each energy in bins of 0.005 meV, on up to eight randomly shifted k-meshes.", "BoltzTraP2 interpolated the bands from 3,319 k-points that symmetry leaves distinct, and misses further points near the edges by about 1 meV. The crystal's lattice planes lie up to 9.1 Å apart, so each k-point near a band edge was put on a line of 16 across the zone, at right angles to those planes. As a check, the sums were repeated with lines of half as many, and with a Fourier series that is smoother from one line to the next, each time with other random shifts. That changes the given tables of Seebeck coefficients and conductivities by 2% or less, with a coefficient's size taken as at least 86 μV/K and at most 500. A Seebeck mass is also null where the coefficient is under 10 μV/K in size.", "The undoped crystal's own electrons and holes change the coefficient by 10 μV/K or more up to 10¹⁹ per cm³ at 600 K and up to 10¹⁹ at 900 K, and the second set's often at heavier doping and lower temperature too. Those values hang on the gap, and on giving electrons and holes the same relaxation time."]}, "run_times": {"this_property": ["r²SCAN single point, 2 runs (10 atoms): 8 s (30 k-points) and 19 s (120 k-points) on 4 vCPUs (AMD EPYC).", "r²SCAN single point with band energies, 3 runs (10 atoms, 72 k-points): from 9 s (bands at 44 k-points) to 14 s (bands at 130 k-points) on 16 vCPUs (AMD EPYC), summing to 32 s.", "r²SCAN single point with band energies (10 atoms, 72 k-points, bands at 21 k-points): 14 s on 4 vCPUs (AMD EPYC).", "r²SCAN+SOC single point with band energies, 12 runs (10 atoms, 63 k-points): from 11 s (bands at 6 k-points) to 57 s (bands at 89 k-points) on 16 vCPUs, summing to 7.3 min.", "Gaussian-process model of a hybrid's correction to the bands, 3 runs: 2 to 3 s each on 4 vCPUs (AMD EPYC), summing to 7 s.", "HSE06+SOC single point with band energies, 3 runs (10 atoms, 15 k-points, light settings): from 60 s (bands at 9 k-points) to 71 s (bands at 12 k-points) on 32 vCPUs (AMD EPYC), summing to 3.3 min.", "r²SCAN+SOC single point with band energies, 27 runs (10 atoms, 63 k-points): from 41 s (bands at 96 k-points) to 4.4 min (bands at 97 k-points) on 16 vCPUs (Intel Xeon), summing to 60 min.", "BoltzTraP2, band interpolation and Boltzmann transport, 2 runs (10 atoms, 8 bands): 81 s (2,345 irreducible k-points) and 2.8 min (3,319 irreducible k-points) on 16 vCPUs (AMD EPYC).", "BoltzTraP2, band interpolation and Boltzmann transport (10 atoms, 8 bands, 3,319 irreducible k-points): 87 s on 4 vCPUs (AMD EPYC).", "BoltzTraP2, band interpolation and search for valleys (10 atoms, 8 bands, 716 irreducible k-points): 20 s on 4 vCPUs (AMD EPYC).", "Together these used 21 vCPU-hours."]}}